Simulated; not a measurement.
{"formula": "Na2SrPbCl6", "space_group": "R3", "property": "spin–orbit splittings at the band edges", "method": {"name": "r²SCAN with spin–orbit coupling", "program": "dft", "known_error": "In our tests on 11 semiconductors with no atom heavier than tellurium, r²SCAN's split-off energies were typically 5% under the measured ones (in Carrier and Wei, arXiv:cond-mat/0403409), while its gaps are usually too narrow, and its spin splittings have had only one test against measurement (Sakano et al., arXiv:1205.3005)."}, "notes": ["The bands, and so the gap, were made self-consistent with spin–orbit coupling, with no atom moved.", "The ground state's gap with the coupling is from another run, whose band edges were sought in another way.", "Coordinates of k are in the reciprocal axes of the conventional cell.", "The remaining notes are on the crystal's structure and ground state.", "Without spin–orbit coupling, the gap in r²SCAN+rVV10 of a halide of Tl or Pb is typically about 10% too narrow.", "With spin–orbit coupling a gap in r²SCAN+rVV10 is usually too narrow, so it needn't be nearer the real one than the gap without."], "values": {"r²SCAN_gap_without_the_coupling_eV": 4.73, "r²SCAN_gap_with_the_coupling_eV": 4.04, "valence_top_at": "zone-boundary point k = (0, 0, 1.5)", "conduction_bottom_at": "near k = (0.11, 0, 1.44)", "valence_spin_splitting_meV": 0, "valence_spin_splitting_coefficient_α_eV_Å": "under 0.05", "conduction_spin_splitting_meV": 71, "conduction_spin_splitting_coefficient_α_eV_Å": 0.36}, "structure": {"cell": {"a": 7.16, "c": 18.782}, "sites": [["Na", "3a", 0, 0, 0], ["Na", "3a", 0, 0, 0.4998], ["Sr", "3a", 0, 0, 0.2036], ["Pb", "3a", 0, 0, 0.7036], ["Cl", "9b", 0.0208, 0.7122, 0.5989], ["Cl", "9b", 0.0259, 0.3113, 0.0979]], "relaxed_in": "r²SCAN+rVV10", "starting_structure": "a calculated one from the Alexandria database"}, "ground_state": {"method": "r²SCAN+rVV10", "program": "dft", "energy_above_hull_meV_per_atom": 50, "magnetic_order": "none"}, "notes_on_the_results": {"notes": ["Without the coupling, the conduction edge at the zone-boundary point k = (0, 0, 1.5) has three levels within 863 meV. With it, the second pair of levels there lies 1.41 eV higher than the first, and the third 1.94 eV higher. The closest fit to one threefold level has a split-off energy of 1.49 eV. That doesn't count as a value, since levels so far apart may be unrelated, and fit by chance.", "Without the coupling, the valence edge isn't a threefold level that lies clear of the other bands, so it gets no split-off energy.", "Spins at the valence edge: the band's two branches lie within 1 meV of each other. Near the zone-boundary point k = (0, 0, 1.5) they have no splitting that is linear in k, or one with a coefficient under 0.05 eV Å. The fit gives about 0.027, which is too small to be resolved here.", "Spins at the conduction edge: the band's two branches lie 71 meV apart. The edge lies 0.114 Å⁻¹ from the zone-boundary point k = (0, 0, 1.5), where time reversal makes them meet, and 19 meV lower than the band there. Near that point they part by 2αk, with a linear coefficient α of 0.36 eV Å across [0 0 1] and 0.19 along it. The spins mix Rashba's pattern with a radial one. Their component along any one axis makes up at most 49% of their squared length, with each direction of k weighted by its splitting squared. But the spin–orbit field that splits the branches keeps less to one axis than the spins do, since they follow it more fully along some axes than along others. The field's share, which is the largest α² over the sum of α² along α's three principal axes, is 44%, and counts as the overall share. Rashba's pattern makes up 85% of the spins' squared length, with the same weights."]}, "run_times": {"this_property": ["r²SCAN single point, 2 runs (10 atoms): 17 s (50 k-points) and 37 s (162 k-points) on 4 vCPUs (Intel Xeon).", "r²SCAN single point with band energies, 2 runs (10 atoms, 50 k-points): 22 s (bands at 40 k-points) and 27 s (bands at 18 k-points) on 4 vCPUs (Intel Xeon).", "r²SCAN+SOC single point with band energies (10 atoms, 50 k-points, with a search for the band edges over many further k-points): 50 s on 16 vCPUs (Intel Xeon).", "Together these used 20 vCPU-minutes."]}}